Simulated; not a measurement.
{"formula": "YB2C", "space_group": "P4_2/mbc", "property": "electric field gradients and quadrupole couplings", "method": {"name": "r²SCAN", "program": "dft", "known_error": "In our tests on 74 crystals, 83 quadrupole couplings of various elements lay typically 10% from the measured ones, and within 25% four times in five, though small ones can be far off."}, "notes": ["The gradients are for atoms at rest. Vzz is the tensor's principal value of largest size. A coupling is the size of eQVzz/h, for the isotope's tabulated quadrupole moment Q (Stone, IAEA, INDC(NDS)-0833, 2021). A site's number counts its element's sites in the structure's order."], "caution": "Some of these results are doubtful; see the notes after them.", "structure": {"cell": {"a": 6.789, "c": 7.483}, "sites": [["Y", "8g", 0.1908, 0.6908, 0.25], ["B", "8h", 0.0344, 0.1514, 0], ["B", "8h", 0.0948, 0.4025, 0], ["C", "8h", 0.1772, 0.9593, 0]], "relaxed_in": "r²SCAN", "starting_structure": "a calculated one from the Materials Project"}, "values": {"sites": {"Y": {"Vzz_1e21_V_per_m2": -0.95, "asymmetry": 0.69}, "B1": {"Vzz_1e21_V_per_m2": 0.97, "asymmetry": 0.14, "Vzz_axis": "along c", "isotope": "11B", "quadrupole_coupling_size_MHz": 0.955, "highest_NQR_line_MHz": 0.479}, "B2": {"Vzz_1e21_V_per_m2": 1.02, "asymmetry": 0.12, "Vzz_axis": "along c", "isotope": "11B", "quadrupole_coupling_size_MHz": 1.0, "highest_NQR_line_MHz": 0.503}, "C": {"Vzz_1e21_V_per_m2": 1.03, "asymmetry": 0.06}}}, "ground_state": {"method": "r²SCAN", "program": "dft", "energy_above_hull_meV_per_atom": 0, "magnetic_order": "none"}, "notes_on_the_results": {"notes": ["By Löwdin's projections, B1's p orbital along the axis of Vzz holds 0.81 electrons, and the two across it 0.80 each on average; B2's p orbital along the axis of Vzz holds 0.84 electrons, and the two across it 0.86 each on average. These counts move charge from anions to cations, so they compare only between sites with like neighbours, and to about 0.03 electron. In our tests an imbalance of under 0.2 electron followed the gradient poorly.", "At Y and C, a coarser mesh of k-points may change the gradient by up to a quarter, or by 0.04 × 10²¹ V/m² where it is small."]}, "run_times": {"this_property": ["r²SCAN single point with electric field gradients, 2 runs (32 atoms): 7 s (150 k-points) and 11 s (288 k-points) on 16 vCPUs (AMD EPYC).", "r²SCAN single point (32 atoms, 250 k-points): 12 s on 16 vCPUs (AMD EPYC).", "Together these used 8.0 vCPU-minutes."]}}